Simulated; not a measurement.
{"formula": "Ba2Bi2O7", "space_group": "Imma", "property": "point defect", "of": {"defect": "interstitial Ba"}, "method": {"name": "r²SCAN supercell at one k-point, searched from several starting structures in PBEsol, relaxed in VASP, given its energies by single points in our DFT code, corrected for its size, and set against HSE06's band edges", "program": "VASP 6.6.1 for the supercells' structures, with our DFT code for their energies, our DFT code for the band edges and the permittivity, and pydefect 0.10.1 for the correction", "known_error": "This sort of defect wasn't checked systematically, but donors' levels deeper than 0.1 eV were 0.4 eV from measured ones on average, and anion vacancies' 0.6 eV; formation energies were 0.5 eV off for Schottky and Frenkel pairs, nearly all in halides, and a like calculation of neutral oxygen vacancies was 0.8 eV off. All those tests but the oxygen vacancies' had VASP's energies for the supercells, and not our DFT code's. The cells weren't relaxed again in our DFT code, which would usually change the energies only slightly."}, "notes": ["Charges from +2 to 0 were calculated, in a supercell of 88 atoms whose images lie 11.4 Å apart. There, at one mean-value k-point, away from Γ, VASP relaxed six defect structures with PBEsol, and then, with r²SCAN, the best at each charge that the defect held. A relaxation stops, often at its first step in the second functional, once it is predicted to gain under 4 meV more in the first or 8 meV in the second, and that gain is counted. One that runs out of steps may have up to 50 meV left. The size correction (after Kumagai and Oba) uses a static permittivity of 16.5 to 19.4 by axis.", "Only its likeliest places were calculated, so a lower one may have been missed. Only the nearest neighbours are listed, so longer bonds may be left out."], "caution": "Some of these results are doubtful; see the notes after them.", "structure": {"cell": {"a": 8.011, "b": 11.038, "c": 8.175}, "sites": [["Ba", "4a", 0, 0, 0], ["Ba", "4c", 0.25, 0.25, 0.25], ["Bi", "4b", 0, 0, 0.5], ["Bi", "4d", 0.25, 0.25, 0.75], ["O", "4e", 0, 0.25, 0.8512], ["O", "8h", 0, 0.0915, 0.2851], ["O", "16j", 0.204, 0.1192, 0.5673]], "relaxed_in": "r²SCAN", "starting_structure": "a guess, made by putting other elements into another crystal's structure, and relaxing or resizing it with learned potentials"}, "values": {"host_band_gap_eV": 1.43, "stable_charges": [2, 1], "further_charges_may_be_stable": true, "transition_levels": [{"charges": "+2/+1", "above_valence_band_eV": null, "below_conduction_band_eV": null}], "formation_energy_with_fermi_level_at_valence_band_top_eV": {"+2": 1.21, "+1": null}, "formation_energy_with_fermi_level_in_mid_gap_eV": 2.64, "growth_for_these_energies": {"chemical_potentials_from_elements_at_0_K_eV": {"Ba": -5.88}, "in_equilibrium_with": ["solid BaBiO₃ from the Materials Project", "solid Ba₄Bi₂O₉ (structure by analogy)"]}, "opposite_growth": {"chemical_potentials_from_elements_at_0_K_eV": {"Ba": -6.44}, "in_equilibrium_with": ["solid BaBiO₃ from the Materials Project", "solid Bi₄O₇ from the Materials Project"], "adds_to_formation_energy_eV": 0.56}}, "ground_state": {"method": "r²SCAN", "program": "our DFT code", "energy_above_hull_meV_per_atom": 0, "magnetic_order": "none"}, "notes_on_the_results": {"notes": ["Aligned by the mean electrostatic potential, HSE06's valence-band top lies 0.79 eV below r²SCAN's, and its conduction-band bottom 0.14 eV above r²SCAN's, whose gap is 0.50 eV with the supercell's settings. These values leave out spin–orbit coupling, which widens the ground state's gap by 0.03 eV. Unless it is said below, a deep level stays put while those edges move, so its depth changes by that edge's shift.", "The formation energies and levels are from single points in our DFT code with r²SCAN, at the same k-point, on the structures that VASP relaxed: the perfect cell's and the defect's at a charge of +2. The elements' energies are our DFT code's too, as the chemical potentials are. The structures, the spins, the orbitals that decide which states count and the band masses are VASP's. So are r²SCAN's own gap and band edges above.", "The level (+2/+1) isn't settled: at a charge of +1, not every starting structure settled in the search for a distortion that traps its electron. It isn't known whether the defect can turn negative.", "At a charge of +2, it has 7 O at 2.50 to 3.03 Å.", "By these energies the crystal can't form from O₂ at 1000 K and 1 bar (−1.10 eV for O), so the growth that needs the least of that gas is taken, whether or not it is the best. From its element at 0 K, whatever else that would form, it costs 5.88 eV less.", "These further numbers aren't settled. With a calculated band mass of 0.32 free-electron masses, a hydrogen-like model would bind the electron at a charge of +1 by roughly 0.052 eV.", "Whether a charge more negative than +1 is stable isn't known, since that turns on an energy that this method can't give.", "These numbers aren't settled, and are only for information. With the Fermi level at the valence-band top, the formation energy came out at 2.59 eV or less at a charge of +1 and 4.01 eV or less at 0. A bound isn't a run's energy, but that of the next charge with a weakly bound carrier added.", "The remaining notes are on the crystal's structure and ground state.", "At its size, the gap in r²SCAN is typically 20 to 40% too narrow, by our tests, and can be under half the real one."]}, "run_times": {"this_property": ["Our DFT code, r²SCAN single point (22 atoms, 3×3×3 k-mesh): 15 s on 4 vCPUs (AMD EPYC).", "Our DFT code, HSE06 single point with band energies (22 atoms, 48 k-points, bands at 3 k-points): 19 min on 16 vCPUs (AMD EPYC).", "Our DFT code, r²SCAN single point with band energies (22 atoms, 4×4×4 k-mesh, bands at 4 k-points): 18 s on 4 vCPUs (AMD EPYC).", "Our DFT code, r²SCAN DFPT Γ-point phonons, permittivity and Born charges with their ground state (22 atoms, 4×4×4 k-mesh, further k-points of its own for the field's response): 2.5 min on 16 vCPUs (AMD EPYC).", "pydefect, finite-size charge corrections, 5 runs: 3 s each on 4 vCPUs (AMD EPYC), summing to 15 s.", "Our DFT code, r²SCAN single point, 2 runs (1 k-point): 76 s (88 atoms) and 1.7 min (89 atoms, charged cell) on 4 vCPUs (Intel Xeon).", "Its runs, timed or not, include those on the perfect crystal, and any on an element, but not those behind its hull of competing phases."]}}